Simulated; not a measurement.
{"formula": "Ba3(AsO4)2", "space_group": "R-3m", "property": "point defect", "of": {"defect": "Ba vacancy", "site": ["Ba", "6c", 0, 0, 0.2061]}, "method": {"name": "HSE06 supercell at one k-point, with the atoms held where r²SCAN left them after a search in PBEsol, and corrected for its size", "program": "VASP 6.6.1, with our DFT code for the band gap and the permittivities, and pydefect 0.10.1 for the correction", "known_error": "This sort of defect wasn't checked systematically, but donors' levels deeper than 0.1 eV were 0.3 eV from measured ones on average, and anion vacancies' 0.5 eV; it binds localised holes less deeply than our study in r²SCAN, by up to 2 eV in the widest gaps."}, "notes": ["The remaining notes are on the crystal's structure and ground state.", "The gap in r²SCAN is typically 20 to 30% too narrow, by our tests."], "caution": "Some of these results are doubtful; see the notes after them.", "values": {"host_band_gap_eV": 6.28, "stable_charges": null, "transition_levels": [{"charges": "+1/-2", "above_valence_band_eV": null, "below_conduction_band_eV": null}]}, "structure": {"cell": {"a": 5.783, "c": 21.291}, "sites": [["Ba", "3a", 0, 0, 0], ["Ba", "6c", 0, 0, 0.2061], ["As", "6c", 0, 0, 0.4071], ["O", "6c", 0, 0, 0.3279], ["O", "18h", 0.1595, 0.8405, 0.5659]], "relaxed_in": "r²SCAN", "starting_structure": "a measured one from the Crystallography Open Database"}, "ground_state": {"method": "r²SCAN", "program": "our DFT code", "energy_above_hull_meV_per_atom": 0, "magnetic_order": "none"}, "notes_on_the_results": {"notes": ["Charges from +2 to −2 were calculated, in a supercell of 52 atoms whose images lie 9.7 Å apart. There, at one mean-value k-point, away from Γ, VASP relaxed 26 defect structures with PBEsol, and then, with r²SCAN, the best at each charge that the defect held. A relaxation stops, often at its first step in the second functional, once it is predicted to gain under 4 meV more in the first or 8 meV in the second, and that gain is counted. One that runs out of steps may have up to 50 meV left. The size correction (after Kumagai and Oba) uses a static permittivity of 10 to 23 by axis. Of two sites it is on the one that is lowest at a charge of −2, by 1.47 eV in PBEsol. Its other charges were started only there, and on another site its levels may differ.", "VASP then ran HSE06 on four of the defect's structures and on the perfect cell, with the atoms held. Those are the states that were stable in r²SCAN or might become so, and the hybrid hasn't tested any other charge. The valence-band top is the perfect cell's highest level, moved by r²SCAN's step from its k-point to the true top, and the gap of 6.3 eV is HSE06's by our DFT code.", "The study in r²SCAN has these doubts. The closed shell at a charge of 0 came out unstable beside a stable open one, from whose structure it wasn't started. So a lower form or spin of it may have been missed, and its energy and levels aren't settled. By this method a hole also traps itself in the perfect crystal, by 0.98 eV, so no more than the rest of its depth binds it to the defect. The hybrid ran only on its structures, so a level beside a charge of 0 isn't settled here either.", "As the Fermi level rises through the gap, the defect's charge seems to go from +1 to −2. (+1/−2) isn't settled, and came out 0.99 eV above the valence-band top and 5.29 eV below the conduction-band bottom. It takes more than one electron at once, but there the charge 0 lies 0.08 eV higher and −1 lies 0.04 eV higher, so near that a negative U isn't shown.", "Counting from the valence-band top, the study from r²SCAN's energies, in the same gap, has (+1/−1) unsettled at 0.64 eV; (−1/−2) at 1.68 eV. That study's energy at a charge of −1 isn't plain r²SCAN's, whose self-interaction tends to spread a carrier. The trapped hole's energy is taken from its orbital, as calculated in the same structure without that carrier. Not all of that study's levels are settled.", "At a charge of −2, its 10 nearest O (at first 2.59 to 2.95 Å away) move about 0.15 Å outwards. At a charge of +1, with one unpaired electron and 90% of the atoms' spin on two O, its 10 nearest O (at first 2.59 to 2.95 Å away) move by up to 0.4 Å outwards and 0.4 Å inwards, and two O have formed a bond of 1.48 Å.", "At a charge of +1, HSE06 leaves a force of 0.9 eV/Å, net of any in the perfect cell, on an atom, so that state might gain up to some tenths of an eV by relaxing. With self-interaction taken out, the study in r²SCAN traps a hole 1.68 eV from the valence-band top, at a charge of −1. Methods can differ by half an eV or more on such a carrier, even on one structure.", "At a charge of +2 and 0 at least one starting structure didn't settle, or rearranged the whole cell, and is left out. At a charge of 0 or above, the vacancy's holes can bond the anions around it in many ways. So further starting structures brought those anions together, or moved one towards the empty site. The most promising new structures, if any, were also relaxed in r²SCAN, and count where it finds them clearly lower. A still lower one isn't ruled out.", "HSE06 often makes so wide a gap too narrow, by a few tenths of an eV or, in the widest, by over 2 eV, so levels may lie further from one edge or both than is given, and one just inside the true gap may be missed."]}, "run_times": {"this_property": ["Our DFT code, r²SCAN single point (13 atoms, 4×4×4 k-mesh): 7 s on 4 vCPUs (AMD EPYC).", "Our DFT code, HSE06 single point with band energies (13 atoms, 25 k-points, bands at 1 k-point): 20 s on 16 vCPUs (AMD EPYC).", "Our DFT code, r²SCAN single point with band energies (13 atoms, 108 k-points, bands at 4 k-points): 11 s on 4 vCPUs (AMD EPYC).", "Our DFT code, r²SCAN DFPT Γ-point phonons, permittivity and Born charges with their ground state (13 atoms, 4×4×4 k-mesh, further k-points of its own for the field's response): 24 s on 16 vCPUs (AMD EPYC).", "pydefect, finite-size charge corrections, 25 runs: 2 to 4 s each on 4 vCPUs, summing to 61 s.", "Its runs, timed or not, include those on the perfect crystal, and the semilocal search for the defect's structures."]}}